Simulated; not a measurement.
{"material": "monolayer arsenene on NiSi₂(110)", "family": "contacts to monolayer semiconductors", "design": {"channel": "arsenene", "contact": "NiSi2", "face": "(110)"}, "system": "monolayer arsenene on NiSi₂(110)", "channel": "arsenene", "contact": "NiSi₂", "contact_structure": "fluorite", "contact_face": "(110)", "method": "One unstrained sheet on a slab of the contact, relaxed in r²SCAN+rVV10 by our DFT code, with 0.1 eV of Gaussian smearing, from a structure that the learned potential PET-MAD had chosen and relaxed. The free sheet's HSE06 band edges, with spin–orbit shifts from r²SCAN in VASP, are placed by the electrostatic potential at the sheet's innermost atoms. The values are the cells' weighted mean.", "check_against_measurements": {"summary": "Against published spectra of 18 monolayers on clean conductors (such as those of Bruix et al.), hole barriers were 0.20 eV off (root mean square, and 0.64 at worst), and the change from one channel to another 0.13 eV off, while three monolayer transistors' electron barriers (Xing et al. and Liu et al.) were 0.16 to 0.63 eV under the calculated ones. The change from one contact to another is much less sure: in those spectra it was 0.23 eV off, no better than predicting no change (0.20), and in devices, mostly of thicker flakes that were calculated as one sheet, it was 0.34 eV off against 0.42, a gain that rests on one laboratory's series, with only 5 of 14 large calculated changes measured at half their size or more. One more measured contact gave no result, as its relaxation didn't settle. A later comparison, with one spectrum each of MoSSe, WSSe, PtTe₂, phosphorene, arsenene and PbI₂ (such as that of Sakano et al.), was worse: their hole barriers were 0.38 eV off (0.73 for phosphorene), and a change of channel 0.41 eV, against 0.73 for predicting none. Beyond those, only the dichalcogenides of Mo and W, PtSe₂, InSe and GaSe were compared. The other properties, the metallic compounds and most of the other contacts weren't.", "properties": {"electron barrier": {"bar": "missed, with an error of 0.23 eV in a change of contact in spectra, against 0.20 for predicting no change, though it met the bar in devices and, over all the spectra, for a change of channel", "least_change_taken_as_resolved": "0.45 eV"}, "hole barrier": {"bar": "missed, with an error of 0.23 eV in a change of contact in spectra, against 0.20 for predicting no change, though it met the bar in devices and, over all the spectra, for a change of channel", "least_change_taken_as_resolved": "0.45 eV"}}, "failed": {"a barrier's change between two contacts, against spectra": "an error in a change of 0.23 eV, against a bar of 0.40 and 0.20 for predicting no change, though it beat that against devices"}}, "limits": "This is an ideal, clean and static contact to an undoped sheet, unlike a metal that is evaporated straight onto one. The free sheet's edges are moved rigidly, which leaves out the contact's screening of the gap and the mixing of their states. Barriers read from transistors can be far lower. Only pure Fe, Co and Ni have spin, and no charge density wave is looked for, though a contact's free top layer can relax into one. The sheet can shift one thin slab's work function by up to about 0.3 eV.", "caution": "Some of these results are doubtful; see the notes after them.", "definitions": "The electron barrier is the sheet's conduction edge less the Fermi level, and the hole barrier the Fermi level less its valence edge. The spacing is between the two facing planes of atoms. The work of separation parts the two without letting either relax.", "free_sheet": {"structure": "buckled honeycomb", "lattice_A": [3.559, 3.559], "ionisation_energy_eV": 5.683, "electron_affinity_eV": 3.578}, "values": {"electron_barrier_eV": 0.675, "hole_barrier_eV": 1.43, "work_function_of_slab_underside_eV": 4.82, "vacuum_level_change_on_adding_sheet_eV": -0.518, "rigid_work_of_separation_J_per_m2": 0.624, "spacing_between_outer_planes_A": 2.494}, "cells": [{"contact_thickness": "5 planes", "contact_strains": [0.0134, -0.0159], "area_A2": 142.64, "weight": 0.5, "values": {"electron_barrier_eV": 0.649, "hole_barrier_eV": 1.455, "work_function_of_slab_underside_eV": 4.86, "vacuum_level_change_on_adding_sheet_eV": -0.583, "rigid_work_of_separation_J_per_m2": 0.669, "spacing_between_outer_planes_A": 2.368}, "largest_force_eV_per_A": 0.035, "structure_from_learned_potential": {"cell_A": [[-1.78, 9.248, 0.0], [-14.238, -6.165, 0.0], [0.0, 0.0, 26.247]], "symbols": ["As", "As", "As", "As", "As", "As", "As", "As", "As", "As", "As", "As", "As", "As", "As", "As", "As", "As", "As", "As", "As", "As", "As", "As", "As", "As", "Si", "Si", "Si", "Si", "Si", "Si", "Si", "Si", "Si", "Si", "Si", "Si", "Si", "Si", "Ni", "Ni", "Ni", "Ni", "Ni", "Ni", "Ni", "Si", "Si", "Si", "Si", "Si", "Si", "Si", "Si", "Si", "Si", "Si", "Si", "Si", "Si", "Ni", "Ni", "Ni", "Ni", "Ni", "Ni", "Ni", "Si", "Si", "Si", "Si", "Si", "Si", "Si", "Si", "Si", "Si", "Si", "Si", "Si", "Si", "Ni", "Ni", "Ni", "Ni", "Ni", "Ni", "Ni", "Si", "Si", "Si", "Si", "Si", "Si", "Si", "Si", "Si", "Si", "Si", "Si", "Si", "Si", "Ni", "Ni", "Ni", "Ni", "Ni", "Ni", "Ni", "Si", "Si", "Si", "Si", "Si", "Si", "Si", "Si", "Si", "Si", "Si", "Si", "Si", "Si", "Ni", "Ni", "Ni", "Ni", "Ni", "Ni", "Ni"], "positions_A": [[-25.784, -0.649, 17.325], [-23.87, 0.36, 18.546], [-27.423, 2.289, 17.269], [-25.749, 3.464, 18.679], [-22.063, -0.613, 17.162], [-20.414, 0.486, 18.649], [-23.9, 2.523, 17.384], [-22.107, 3.439, 18.864], [-25.596, 5.435, 17.155], [-23.968, 6.617, 18.622], [-20.336, 2.596, 17.318], [-18.628, 3.479, 18.888], [-21.969, 5.571, 17.652], [-20.37, 6.577, 19.248], [-16.804, 2.378, 17.612], [-15.0, 3.395, 18.969], [-18.606, 5.67, 17.734], [-16.746, 6.546, 19.093], [-20.276, 8.525, 17.688], [-18.57, 9.632, 19.098], [-13.343, 2.38, 17.384], [-11.39, 3.381, 18.51], [-15.087, 5.445, 17.573], [-13.241, 6.5, 18.831], [-16.874, 8.548, 17.613], [-14.936, 9.561, 18.709], [-12.789, -2.608, 14.701], [-6.389, -1.318, 14.67], [-11.281, 0.938, 14.686], [-0.041, 0.045, 14.733], [-4.892, 2.237, 14.734], [-9.728, 4.428, 14.676], [-3.348, 5.764, 14.752], [-8.682, -0.261, 14.748], [-2.314, 1.084, 14.701], [-7.162, 3.264, 14.668], [-10.234, -3.754, 14.806], [-0.813, 4.609, 14.752], [-5.615, 6.791, 14.681], [-13.551, 1.98, 14.803], [-1.319, 6.953, 14.675], [-9.214, 2.087, 14.797], [-12.245, -4.923, 14.676], [-2.854, 3.408, 14.713], [-7.674, 5.597, 14.801], [-10.739, -1.398, 14.759], [-4.367, -0.121, 14.816], [-12.839, 3.743, 12.848], [-6.483, 5.064, 12.848], [-9.534, -1.982, 12.848], [-14.365, 0.22, 12.848], [-3.178, -0.66, 12.848], [-8.009, 1.541, 12.848], [-1.653, 2.862, 12.848], [-7.119, -3.082, 12.848], [-2.542, 7.486, 12.848], [-5.593, 0.44, 12.848], [-10.424, 2.642, 12.848], [-13.475, -4.404, 12.848], [-4.068, 3.963, 12.848], [-11.95, -0.881, 12.848], [-13.92, -2.092, 12.708], [-7.564, -0.771, 12.708], [-12.394, 1.431, 12.708], [-1.208, 0.55, 12.708], [-6.038, 2.752, 12.708], [-10.869, 4.954, 12.708], [-4.513, 6.275, 12.708], [-11.187, 0.881, 10.864], [-4.831, 2.202, 10.864], [-9.661, 4.404, 10.864], [-12.712, -2.642, 10.864], [-3.305, 5.725, 10.864], [-6.356, -1.321, 10.864], [0.0, 0.0, 10.864], [-7.246, 3.303, 10.864], [-0.89, 4.624, 10.864], [-5.72, 6.826, 10.864], [-8.771, -0.22, 10.864], [-13.602, 1.982, 10.864], [-2.415, 1.101, 10.864], [-10.297, -3.743, 10.864], [-12.267, -4.954, 10.9], [-7.691, 5.615, 10.9], [-10.742, -1.431, 10.9], [-1.335, 6.936, 10.9], [-4.386, -0.11, 10.9], [-9.216, 2.092, 10.9], [-2.86, 3.413, 10.9], [-9.534, -1.982, 8.932], [-3.178, -0.66, 8.932], [-8.009, 1.541, 8.932], [-12.839, 3.743, 8.932], [-1.653, 2.862, 8.932], [-6.483, 5.064, 8.932], [-14.365, 0.22, 8.932], [-5.593, 0.44, 8.932], [-13.475, -4.404, 8.932], [-4.068, 3.963, 8.932], [-7.119, -3.082, 8.932], [-11.95, -0.881, 8.932], [-2.542, 7.486, 8.932], [-10.424, 2.642, 8.932], [-12.394, 1.431, 9.021], [-6.038, 2.752, 9.021], [-10.869, 4.954, 9.021], [-13.92, -2.092, 9.021], [-4.513, 6.275, 9.021], [-7.564, -0.771, 9.021], [-1.208, 0.55, 9.021], [-9.661, 4.404, 7.0], [-3.305, 5.725, 7.0], [-6.356, -1.321, 7.0], [-11.187, 0.881, 7.0], [0.0, 0.0, 7.0], [-4.831, 2.202, 7.0], [-12.712, -2.642, 7.0], [-5.72, 6.826, 7.0], [-13.602, 1.982, 7.0], [-2.415, 1.101, 7.0], [-7.246, 3.303, 7.0], [-10.297, -3.743, 7.0], [-0.89, 4.624, 7.0], [-8.771, -0.22, 7.0], [-10.742, -1.431, 7.124], [-4.386, -0.11, 7.124], [-9.216, 2.092, 7.124], [-12.267, -4.954, 7.124], [-2.86, 3.413, 7.124], [-7.691, 5.615, 7.124], [-1.335, 6.936, 7.124]]}, "structure_after_dft": {"cell_A": [[-1.78, 9.248, 0.0], [-14.238, -6.165, 0.0], [0.0, 0.0, 26.247]], "symbols": ["As", "As", "As", "As", "As", "As", "As", "As", "As", "As", "As", "As", "As", "As", "As", "As", "As", "As", "As", "As", "As", "As", "As", "As", "As", "As", "Si", "Si", "Si", "Si", "Si", "Si", "Si", "Si", "Si", "Si", "Si", "Si", "Si", "Si", "Ni", "Ni", "Ni", "Ni", "Ni", "Ni", "Ni", "Si", "Si", "Si", "Si", "Si", "Si", "Si", "Si", "Si", "Si", "Si", "Si", "Si", "Si", "Ni", "Ni", "Ni", "Ni", "Ni", "Ni", "Ni", "Si", "Si", "Si", "Si", "Si", "Si", "Si", "Si", "Si", "Si", "Si", "Si", "Si", "Si", "Ni", "Ni", "Ni", "Ni", "Ni", "Ni", "Ni", "Si", "Si", "Si", "Si", "Si", "Si", "Si", "Si", "Si", "Si", "Si", "Si", "Si", "Si", "Ni", "Ni", "Ni", "Ni", "Ni", "Ni", "Ni", "Si", "Si", "Si", "Si", "Si", "Si", "Si", "Si", "Si", "Si", "Si", "Si", "Si", "Si", "Ni", "Ni", "Ni", "Ni", "Ni", "Ni", "Ni"], "positions_A": [[-25.282, -1.017, 16.737], [-23.731, 0.229, 18.21], [-27.122, 2.008, 17.07], [-25.482, 3.21, 18.461], [-21.81, -0.79, 17.113], [-20.124, 0.308, 18.531], [-23.593, 2.269, 16.814], [-21.97, 3.156, 18.562], [-25.371, 5.212, 17.098], [-23.731, 6.43, 18.512], [-20.118, 2.372, 17.144], [-18.366, 3.292, 18.544], [-21.784, 5.319, 17.436], [-20.039, 6.286, 18.892], [-16.573, 2.072, 17.269], [-14.774, 3.074, 18.602], [-18.403, 5.408, 17.128], [-16.425, 6.124, 18.379], [-20.114, 8.278, 17.414], [-18.33, 9.287, 18.744], [-13.005, 2.083, 17.168], [-11.116, 3.247, 18.306], [-14.653, 5.04, 17.036], [-12.949, 6.13, 18.401], [-16.586, 8.304, 17.223], [-14.611, 9.231, 18.406], [-12.82, -2.554, 14.793], [-6.264, -1.383, 14.725], [-11.23, 0.938, 14.768], [-0.078, 0.011, 14.78], [-4.873, 2.213, 14.818], [-9.591, 4.387, 14.739], [-3.338, 5.752, 14.83], [-8.837, -0.181, 14.683], [-2.34, 1.062, 14.762], [-7.176, 3.282, 14.73], [-10.435, -3.659, 14.641], [-0.894, 4.648, 14.775], [-5.618, 6.8, 14.741], [-13.628, 2.017, 14.776], [-1.339, 6.966, 14.716], [-9.192, 2.099, 14.766], [-12.34, -4.906, 14.775], [-2.848, 3.404, 14.792], [-7.617, 5.588, 14.769], [-10.788, -1.381, 14.76], [-4.334, -0.124, 14.801], [-12.839, 3.743, 12.884], [-6.483, 5.064, 12.884], [-9.534, -1.982, 12.884], [-14.365, 0.22, 12.884], [-3.178, -0.66, 12.884], [-8.009, 1.541, 12.884], [-1.653, 2.862, 12.884], [-7.119, -3.082, 12.884], [-2.542, 7.486, 12.884], [-5.593, 0.44, 12.884], [-10.424, 2.642, 12.884], [-13.475, -4.404, 12.884], [-4.068, 3.963, 12.884], [-11.95, -0.881, 12.884], [-13.92, -2.092, 12.833], [-7.564, -0.771, 12.833], [-12.394, 1.431, 12.833], [-1.208, 0.55, 12.833], [-6.038, 2.752, 12.833], [-10.869, 4.954, 12.833], [-4.513, 6.275, 12.833], [-11.187, 0.881, 10.963], [-4.831, 2.202, 10.963], [-9.661, 4.404, 10.963], [-12.712, -2.642, 10.963], [-3.305, 5.725, 10.963], [-6.356, -1.321, 10.963], [0.0, 0.0, 10.963], [-7.246, 3.303, 10.963], [-0.89, 4.624, 10.963], [-5.72, 6.826, 10.963], [-8.771, -0.22, 10.963], [-13.602, 1.982, 10.963], [-2.415, 1.101, 10.963], [-10.297, -3.743, 10.963], [-12.267, -4.954, 10.962], [-7.691, 5.615, 10.962], [-10.742, -1.431, 10.962], [-1.335, 6.936, 10.962], [-4.386, -0.11, 10.962], [-9.216, 2.092, 10.962], [-2.86, 3.413, 10.962], [-9.534, -1.982, 9.021], [-3.178, -0.66, 9.021], [-8.009, 1.541, 9.021], [-12.839, 3.743, 9.021], [-1.653, 2.862, 9.021], [-6.483, 5.064, 9.021], [-14.365, 0.22, 9.021], [-5.593, 0.44, 9.021], [-13.475, -4.404, 9.021], [-4.068, 3.963, 9.021], [-7.119, -3.082, 9.021], [-11.95, -0.881, 9.021], [-2.542, 7.486, 9.021], [-10.424, 2.642, 9.021], [-12.394, 1.431, 9.123], [-6.038, 2.752, 9.123], [-10.869, 4.954, 9.123], [-13.92, -2.092, 9.123], [-4.513, 6.275, 9.123], [-7.564, -0.771, 9.123], [-1.208, 0.55, 9.123], [-9.661, 4.404, 7.138], [-3.305, 5.725, 7.138], [-6.356, -1.321, 7.138], [-11.187, 0.881, 7.138], [0.0, 0.0, 7.138], [-4.831, 2.202, 7.138], [-12.712, -2.642, 7.138], [-5.72, 6.826, 7.138], [-13.602, 1.982, 7.138], [-2.415, 1.101, 7.138], [-7.246, 3.303, 7.138], [-10.297, -3.743, 7.138], [-0.89, 4.624, 7.138], [-8.771, -0.22, 7.138], [-10.742, -1.431, 7.208], [-4.386, -0.11, 7.208], [-9.216, 2.092, 7.208], [-12.267, -4.954, 7.208], [-2.86, 3.413, 7.208], [-7.691, 5.615, 7.208], [-1.335, 6.936, 7.208]]}}, {"contact_thickness": "6 planes", "contact_strains": [0.0134, -0.0159], "area_A2": 142.64, "weight": 0.5, "values": {"electron_barrier_eV": 0.7, "hole_barrier_eV": 1.405, "work_function_of_slab_underside_eV": 4.779, "vacuum_level_change_on_adding_sheet_eV": -0.454, "rigid_work_of_separation_J_per_m2": 0.578, "spacing_between_outer_planes_A": 2.621}, "largest_force_eV_per_A": 0.03, "structure_from_learned_potential": {"cell_A": [[-1.78, 9.248, 0.0], [-14.238, -6.165, 0.0], [0.0, 0.0, 28.013]], "symbols": ["As", "As", "As", "As", "As", "As", "As", "As", "As", "As", "As", "As", "As", "As", "As", "As", "As", "As", "As", "As", "As", "As", "As", "As", "As", "As", "Si", "Si", "Si", "Si", "Si", "Si", "Si", "Si", "Si", "Si", "Si", "Si", "Si", "Si", "Ni", "Ni", "Ni", "Ni", "Ni", "Ni", "Ni", "Si", "Si", "Si", "Si", "Si", "Si", "Si", "Si", "Si", "Si", "Si", "Si", "Si", "Si", "Ni", "Ni", "Ni", "Ni", "Ni", "Ni", "Ni", "Si", "Si", "Si", "Si", "Si", "Si", "Si", "Si", "Si", "Si", "Si", "Si", "Si", "Si", "Ni", "Ni", "Ni", "Ni", "Ni", "Ni", "Ni", "Si", "Si", "Si", "Si", "Si", "Si", "Si", "Si", "Si", "Si", "Si", "Si", "Si", "Si", "Ni", "Ni", "Ni", "Ni", "Ni", "Ni", "Ni", "Si", "Si", "Si", "Si", "Si", "Si", "Si", "Si", "Si", "Si", "Si", "Si", "Si", "Si", "Ni", "Ni", "Ni", "Ni", "Ni", "Ni", "Ni", "Si", "Si", "Si", "Si", "Si", "Si", "Si", "Si", "Si", "Si", "Si", "Si", "Si", "Si", "Ni", "Ni", "Ni", "Ni", "Ni", "Ni", "Ni"], "positions_A": [[-16.655, 2.366, 19.476], [-14.879, 3.38, 20.867], [-18.517, 5.673, 19.415], [-16.658, 6.515, 20.793], [-13.22, 2.362, 19.289], [-11.275, 3.355, 20.44], [-14.913, 5.38, 19.392], [-13.125, 6.465, 20.707], [-16.768, 8.58, 19.417], [-14.808, 9.509, 20.551], [-11.395, 5.493, 19.248], [-9.518, 6.478, 20.569], [-13.038, 8.405, 19.138], [-11.391, 9.583, 20.589], [-7.75, 5.533, 19.098], [-6.064, 6.634, 20.546], [-9.483, 8.633, 19.399], [-7.724, 9.599, 20.866], [-11.259, 11.56, 19.075], [-9.628, 12.745, 20.537], [-4.143, 5.48, 19.537], [-2.427, 6.542, 20.969], [-6.035, 8.746, 19.214], [-4.263, 9.68, 20.657], [-7.661, 11.676, 19.544], [-5.982, 12.733, 21.013], [-12.798, -2.593, 16.574], [-6.424, -1.31, 16.558], [-11.279, 0.945, 16.562], [-0.062, 0.038, 16.612], [-4.908, 2.231, 16.606], [-9.73, 4.426, 16.551], [-3.366, 5.759, 16.638], [-8.681, -0.259, 16.586], [-2.324, 1.049, 16.561], [-7.15, 3.27, 16.552], [-10.219, -3.773, 16.672], [-0.814, 4.588, 16.605], [-5.617, 6.784, 16.556], [-13.543, 1.968, 16.679], [-1.324, 6.938, 16.584], [-9.207, 2.092, 16.707], [-12.254, -4.925, 16.597], [-2.856, 3.387, 16.638], [-7.681, 5.604, 16.714], [-10.746, -1.396, 16.683], [-4.382, -0.134, 16.72], [-12.839, 3.743, 14.758], [-6.483, 5.064, 14.758], [-9.534, -1.982, 14.758], [-14.365, 0.22, 14.758], [-3.178, -0.66, 14.758], [-8.009, 1.541, 14.758], [-1.653, 2.862, 14.758], [-7.119, -3.082, 14.758], [-2.542, 7.486, 14.758], [-5.593, 0.44, 14.758], [-10.424, 2.642, 14.758], [-13.475, -4.404, 14.758], [-4.068, 3.963, 14.758], [-11.95, -0.881, 14.758], [-13.92, -2.092, 14.566], [-7.564, -0.771, 14.566], [-12.394, 1.431, 14.566], [-1.208, 0.55, 14.566], [-6.038, 2.752, 14.566], [-10.869, 4.954, 14.566], [-4.513, 6.275, 14.566], [-11.187, 0.881, 12.731], [-4.831, 2.202, 12.731], [-9.661, 4.404, 12.731], [-12.712, -2.642, 12.731], [-3.305, 5.725, 12.731], [-6.356, -1.321, 12.731], [0.0, 0.0, 12.731], [-7.246, 3.303, 12.731], [-0.89, 4.624, 12.731], [-5.72, 6.826, 12.731], [-8.771, -0.22, 12.731], [-13.602, 1.982, 12.731], [-2.415, 1.101, 12.731], [-10.297, -3.743, 12.731], [-12.267, -4.954, 12.819], [-7.691, 5.615, 12.819], [-10.742, -1.431, 12.819], [-1.335, 6.936, 12.819], [-4.386, -0.11, 12.819], [-9.216, 2.092, 12.819], [-2.86, 3.413, 12.819], [-9.534, -1.982, 10.884], [-3.178, -0.66, 10.884], [-8.009, 1.541, 10.884], [-12.839, 3.743, 10.884], [-1.653, 2.862, 10.884], [-6.483, 5.064, 10.884], [-14.365, 0.22, 10.884], [-5.593, 0.44, 10.884], [-13.475, -4.404, 10.884], [-4.068, 3.963, 10.884], [-7.119, -3.082, 10.884], [-11.95, -0.881, 10.884], [-2.542, 7.486, 10.884], [-10.424, 2.642, 10.884], [-12.394, 1.431, 10.822], [-6.038, 2.752, 10.822], [-10.869, 4.954, 10.822], [-13.92, -2.092, 10.822], [-4.513, 6.275, 10.822], [-7.564, -0.771, 10.822], [-1.208, 0.55, 10.822], [-9.661, 4.404, 8.891], [-3.305, 5.725, 8.891], [-6.356, -1.321, 8.891], [-11.187, 0.881, 8.891], [0.0, 0.0, 8.891], [-4.831, 2.202, 8.891], [-12.712, -2.642, 8.891], [-5.72, 6.826, 8.891], [-13.602, 1.982, 8.891], [-2.415, 1.101, 8.891], [-7.246, 3.303, 8.891], [-10.297, -3.743, 8.891], [-0.89, 4.624, 8.891], [-8.771, -0.22, 8.891], [-10.742, -1.431, 9.045], [-4.386, -0.11, 9.045], [-9.216, 2.092, 9.045], [-12.267, -4.954, 9.045], [-2.86, 3.413, 9.045], [-7.691, 5.615, 9.045], [-1.335, 6.936, 9.045], [-8.009, 1.541, 7.0], [-1.653, 2.862, 7.0], [-6.483, 5.064, 7.0], [-9.534, -1.982, 7.0], [-14.365, 0.22, 7.0], [-3.178, -0.66, 7.0], [-12.839, 3.743, 7.0], [-4.068, 3.963, 7.0], [-11.95, -0.881, 7.0], [-2.542, 7.486, 7.0], [-5.593, 0.44, 7.0], [-10.424, 2.642, 7.0], [-13.475, -4.404, 7.0], [-7.119, -3.082, 7.0], [-10.869, 4.954, 7.087], [-4.513, 6.275, 7.087], [-7.564, -0.771, 7.087], [-12.394, 1.431, 7.087], [-1.208, 0.55, 7.087], [-6.038, 2.752, 7.087], [-13.92, -2.092, 7.087]]}, "structure_after_dft": {"cell_A": [[-1.78, 9.248, 0.0], [-14.238, -6.165, 0.0], [0.0, 0.0, 28.013]], "symbols": ["As", "As", "As", "As", "As", "As", "As", "As", "As", "As", "As", "As", "As", "As", "As", "As", "As", "As", "As", "As", "As", "As", "As", "As", "As", "As", "Si", "Si", "Si", "Si", "Si", "Si", "Si", "Si", "Si", "Si", "Si", "Si", "Si", "Si", "Ni", "Ni", "Ni", "Ni", "Ni", "Ni", "Ni", "Si", "Si", "Si", "Si", "Si", "Si", "Si", "Si", "Si", "Si", "Si", "Si", "Si", "Si", "Ni", "Ni", "Ni", "Ni", "Ni", "Ni", "Ni", "Si", "Si", "Si", "Si", "Si", "Si", "Si", "Si", "Si", "Si", "Si", "Si", "Si", "Si", "Ni", "Ni", "Ni", "Ni", "Ni", "Ni", "Ni", "Si", "Si", "Si", "Si", "Si", "Si", "Si", "Si", "Si", "Si", "Si", "Si", "Si", "Si", "Ni", "Ni", "Ni", "Ni", "Ni", "Ni", "Ni", "Si", "Si", "Si", "Si", "Si", "Si", "Si", "Si", "Si", "Si", "Si", "Si", "Si", "Si", "Ni", "Ni", "Ni", "Ni", "Ni", "Ni", "Ni", "Si", "Si", "Si", "Si", "Si", "Si", "Si", "Si", "Si", "Si", "Si", "Si", "Si", "Si", "Ni", "Ni", "Ni", "Ni", "Ni", "Ni", "Ni"], "positions_A": [[-16.642, 2.387, 19.304], [-14.9, 3.448, 20.68], [-18.539, 5.745, 19.132], [-16.583, 6.584, 20.324], [-13.119, 2.489, 19.22], [-11.184, 3.445, 20.46], [-14.784, 5.363, 19.062], [-13.152, 6.494, 20.555], [-16.736, 8.768, 19.113], [-14.765, 9.562, 20.348], [-11.242, 5.603, 19.297], [-9.411, 6.533, 20.729], [-12.975, 8.444, 19.018], [-11.404, 9.62, 20.556], [-7.735, 5.57, 19.15], [-6.001, 6.672, 20.529], [-9.404, 8.666, 19.507], [-7.637, 9.645, 20.94], [-11.218, 11.606, 19.073], [-9.588, 12.767, 20.551], [-4.138, 5.497, 19.45], [-2.387, 6.567, 20.804], [-6.051, 8.766, 19.191], [-4.204, 9.796, 20.449], [-7.621, 11.677, 19.561], [-5.874, 12.77, 20.918], [-12.787, -2.57, 16.562], [-6.436, -1.309, 16.564], [-11.265, 0.949, 16.56], [-0.061, 0.017, 16.615], [-4.922, 2.221, 16.597], [-9.724, 4.424, 16.557], [-3.374, 5.749, 16.626], [-8.681, -0.251, 16.586], [-2.335, 1.032, 16.562], [-7.157, 3.285, 16.566], [-10.218, -3.769, 16.63], [-0.826, 4.573, 16.562], [-5.633, 6.796, 16.569], [-13.538, 1.981, 16.635], [-1.308, 6.919, 16.629], [-9.202, 2.095, 16.685], [-12.281, -4.9, 16.636], [-2.849, 3.364, 16.693], [-7.681, 5.613, 16.7], [-10.751, -1.387, 16.682], [-4.39, -0.129, 16.712], [-12.839, 3.743, 14.762], [-6.483, 5.064, 14.762], [-9.534, -1.982, 14.762], [-14.365, 0.22, 14.762], [-3.178, -0.66, 14.762], [-8.009, 1.541, 14.762], [-1.653, 2.862, 14.762], [-7.119, -3.082, 14.762], [-2.542, 7.486, 14.762], [-5.593, 0.44, 14.762], [-10.424, 2.642, 14.762], [-13.475, -4.404, 14.762], [-4.068, 3.963, 14.762], [-11.95, -0.881, 14.762], [-13.92, -2.092, 14.562], [-7.564, -0.771, 14.562], [-12.394, 1.431, 14.562], [-1.208, 0.55, 14.562], [-6.038, 2.752, 14.562], [-10.869, 4.954, 14.562], [-4.513, 6.275, 14.562], [-11.187, 0.881, 12.735], [-4.831, 2.202, 12.735], [-9.661, 4.404, 12.735], [-12.712, -2.642, 12.735], [-3.305, 5.725, 12.735], [-6.356, -1.321, 12.735], [0.0, 0.0, 12.735], [-7.246, 3.303, 12.735], [-0.89, 4.624, 12.735], [-5.72, 6.826, 12.735], [-8.771, -0.22, 12.735], [-13.602, 1.982, 12.735], [-2.415, 1.101, 12.735], [-10.297, -3.743, 12.735], [-12.267, -4.954, 12.835], [-7.691, 5.615, 12.835], [-10.742, -1.431, 12.835], [-1.335, 6.936, 12.835], [-4.386, -0.11, 12.835], [-9.216, 2.092, 12.835], [-2.86, 3.413, 12.835], [-9.534, -1.982, 10.904], [-3.178, -0.66, 10.904], [-8.009, 1.541, 10.904], [-12.839, 3.743, 10.904], [-1.653, 2.862, 10.904], [-6.483, 5.064, 10.904], [-14.365, 0.22, 10.904], [-5.593, 0.44, 10.904], [-13.475, -4.404, 10.904], [-4.068, 3.963, 10.904], [-7.119, -3.082, 10.904], [-11.95, -0.881, 10.904], [-2.542, 7.486, 10.904], [-10.424, 2.642, 10.904], [-12.394, 1.431, 10.813], [-6.038, 2.752, 10.813], [-10.869, 4.954, 10.813], [-13.92, -2.092, 10.813], [-4.513, 6.275, 10.813], [-7.564, -0.771, 10.813], [-1.208, 0.55, 10.813], [-9.661, 4.404, 8.907], [-3.305, 5.725, 8.907], [-6.356, -1.321, 8.907], [-11.187, 0.881, 8.907], [0.0, 0.0, 8.907], [-4.831, 2.202, 8.907], [-12.712, -2.642, 8.907], [-5.72, 6.826, 8.907], [-13.602, 1.982, 8.907], [-2.415, 1.101, 8.907], [-7.246, 3.303, 8.907], [-10.297, -3.743, 8.907], [-0.89, 4.624, 8.907], [-8.771, -0.22, 8.907], [-10.742, -1.431, 9.064], [-4.386, -0.11, 9.064], [-9.216, 2.092, 9.064], [-12.267, -4.954, 9.064], [-2.86, 3.413, 9.064], [-7.691, 5.615, 9.064], [-1.335, 6.936, 9.064], [-8.009, 1.541, 7.057], [-1.653, 2.862, 7.057], [-6.483, 5.064, 7.057], [-9.534, -1.982, 7.057], [-14.365, 0.22, 7.057], [-3.178, -0.66, 7.057], [-12.839, 3.743, 7.057], [-4.068, 3.963, 7.057], [-11.95, -0.881, 7.057], [-2.542, 7.486, 7.057], [-5.593, 0.44, 7.057], [-10.424, 2.642, 7.057], [-13.475, -4.404, 7.057], [-7.119, -3.082, 7.057], [-10.869, 4.954, 7.092], [-4.513, 6.275, 7.092], [-7.564, -0.771, 7.092], [-12.394, 1.431, 7.092], [-1.208, 0.55, 7.092], [-6.038, 2.752, 7.092], [-13.92, -2.092, 7.092]]}}], "notes_on_the_results": {"notes": ["in the first cell, the atoms of the sheet's lowest plane lie from 1.98 to 2.68 Å over the contact's top plane, and the barriers are means over places that differ by up to 0.31 eV", "in the second cell, the atoms of the sheet's lowest plane lie from 2.40 to 2.95 Å over the contact's top plane, and the barriers are means over places that differ by up to 0.27 eV", "some of the sheet's atoms lie about a bond's length from the contact's, so mixed states may lie in its gap"]}, "run_times": ["starting structure from the learned potential PET-MAD, 2 runs (131 to 152 atoms): 144 to 217 s each on 16 vCPUs (AMD EPYC).", "r²SCAN+rVV10 relaxation in our DFT code, 3 runs (131 to 152 atoms): 415 to 1,774 s each on 60 vCPUs (AMD EPYC).", "r²SCAN+rVV10 single point in our DFT code, 2 runs (131 to 152 atoms): 201 to 212 s each on 60 vCPUs (AMD EPYC).", "r²SCAN+rVV10 single points on the whole and its two parts in our DFT code, 2 runs (131 to 152 atoms): 169 to 396 s each on 60 vCPUs (AMD EPYC, Intel Xeon)."]}